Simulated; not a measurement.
{"formula": "La6Mg2FeCo", "space_group": "R3m", "property": "orbital make-up of the electronic states", "method": {"name": "r²SCAN, with Löwdin's projections of the states", "program": "our DFT code", "known_error": "In our tests on 61 crystals, our DFT code and VASP agreed within 0.05 eV on a centre and 1 point on a share nine times in ten, but another choice of orbitals often changes a share by 10 to 60% of itself, and typically moves a centre by 0.1 eV, or by 0.3 for an early metal's d and 0.7 for a metal's p."}, "notes": ["Our DFT code projects the states on free atoms' orbitals, made orthogonal by Löwdin's method, and our own script averages over energy, so counts and shares are approximate.", "A shell's centre is the mean energy of the middle 80% of its filled states, over all its element's atoms, and its marks are the means around their 10% and 90% points. Its count includes its share of the bonds, so a formally empty shell has one too.", "Energies are from the Fermi level, and states are counted down to −12 eV, or −17 for La 5d. A shell may have gaps between its marks, so its centre is a mean and needn't be a level. Weight in a distant band can pull a mark far out, and the centre too.", "Densities of states are of both spins, and are converged to about 5%, except beside narrow peaks and in dips. Those at the Fermi level are averaged over about 0.1 eV, so beside a steep edge they take in its tail.", "The rest of the states lies in shells that aren't named, such as most elements' outer s, or in no orbital, as between the atoms. Most metals' empty p shells aren't projected on, so their neighbours' counts and shares take in part of that weight.", "The d shell of La is wide enough to take in part of the neighbours' states, so its weight in the filled states and at the Fermi level can be too high.", "The f shell of La is empty in the free atom, so its count is mixed in from other states, and its weight in the filled states and at the Fermi level depends much on the projection.", "The remaining notes are on the crystal's structure and ground state.", "r²SCAN puts the magnetic metals Cr, Fe and Co too low in energy beside many of their compounds, so one that has been made can seem unstable, most of all where that element is among its competing phases."], "values": {"filled_shells": {"La 5d": {"electrons_per_atom": 2.4, "centre_eV": -1.52, "lower_mark_eV": -2.8, "upper_mark_eV": -0.2}, "La 4f": {"electrons_per_atom": 0.2, "centre_eV": -1.32, "lower_mark_eV": -2.3, "upper_mark_eV": -0.2}, "Fe 3d": {"electrons_per_atom": 7.0, "centre_eV": -1.88, "lower_mark_eV": -2.6, "upper_mark_eV": -1.0}, "Co 3d": {"electrons_per_atom": 7.9, "centre_eV": -2.09, "lower_mark_eV": -2.6, "upper_mark_eV": -1.2}}, "states_at_the_fermi_level_per_eV_per_atom": 1.11, "mean_states_per_eV_per_atom_in_ranges_from_the_fermi_level": {"−1.5 to 0 eV": 0.91, "−0.3 to 0 eV": 1.08, "0 to 0.3 eV": 1.16, "0 to 1.5 eV": 1.17}, "shares_at_the_fermi_level_percent": {"La 5d": 68, "La 4f": 7, "Fe 3d": 3, "Co 3d": 2, "the rest": 20}, "states_at_the_fermi_level_per_eV_per_atom_of_its_element": {"La 5d": 1.27, "La 4f": 0.13, "Fe 3d": 0.33, "Co 3d": 0.25}}, "structure": {"cell": {"a": 7.586, "c": 18.609}, "sites": [["La", "9b", 0.1633, 0.8367, 0], ["La", "9b", 0.1675, 0.8325, 0.499], ["Mg", "3a", 0, 0, 0.1669], ["Mg", "3a", 0, 0, 0.6672], ["Fe", "3a", 0, 0, 0.9349], ["Co", "3a", 0, 0, 0.4133]], "relaxed_in": "r²SCAN", "starting_structure": "a calculated one from the Alexandria database"}, "ground_state": {"method": "r²SCAN", "program": "our DFT code", "energy_above_hull_meV_per_atom": 132, "magnetic_order": "none"}, "notes_on_the_results": {"notes": ["Within 1.5 eV of the Fermi level the density of states, per eV and atom and averaged over about 0.1 eV, is highest (1.50) at the upper end of that range. Within 1.5 eV of the Fermi level it is lowest (0.72) at −1.10 eV.", "The remaining notes are on the crystal's structure and ground state.", "The crystal's relaxation began in space group Cm with 10 atoms in the primitive cell, and ended within 0.03 Å of the higher symmetry of space group R3m."]}, "run_times": {"this_property": ["Our DFT code, r²SCAN single point with density of states (10 atoms, 294 k-points, 1,584-point k-mesh for the density of states): 2.4 min on 16 vCPUs (AMD EPYC)."]}}